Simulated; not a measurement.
{"material": "A free film of polar orthorhombic (Pca2₁) ZrO2 with (101) faces, 8 layers of cations thick, at its crystal's own lattice, with 1 × (H2O taken up) on each face of the cell", "series": ["A free film of polar orthorhombic (Pca2₁) ZrO2 with (101) faces, 8 layers of cations thick, at its crystal's own lattice, with both faces ended alike. What changes is the ending.", "A free film of a compound in the phase polar orthorhombic (Pca2₁) with (101) faces, 8 layers of cations thick, at its crystal's own lattice, with 1 × (H2O taken up) on each face of the cell. What changes is the compound.", "A free film of ZrO2 with faces that come from the fluorite cube's {110}, 8 layers of cations thick, at its crystal's own lattice, with 1 × (H2O taken up) on each face of the cell. What changes is the phase and its face.", "A free film of polar orthorhombic (Pca2₁) ZrO2 with (101) faces, 8 layers of cations thick, at its crystal's own lattice, with n × (H2O taken up) on each face of the cell. What changes is the number n.", "A free film of polar orthorhombic (Pca2₁) ZrO2 with (101) faces, 8 layers of cations thick, at its crystal's own lattice, with 1 × (H2O taken up) on each face of the cell. What changes is what cancels the polarisation's bound charge."], "method": "Plane-wave PAW DFT in VASP 6.6.1, with static nuclei and a 600 eV cutoff, on a neutral periodic film of Zr16O34H4 with 14 Å of vacuum and a dipole correction. It was cut from the crystal's r²SCAN+rVV10 structure (indexed on a cell of 5.273, 5.062 and 5.085 Å at 90.0°, 90.0° and 90.0°), with a face of 5.062 × 7.325 Å at 90.0°. Energies are on a 2×1 k-mesh that is shifted off Γ. Levels are on a 2×2 one with Γ, which can miss a band's edge, and so are HSE06's energies, as differences from r²SCAN+rVV10's. One-shot HSE06 is HSE06's energy and levels on r²SCAN+rVV10's orbitals, without self-consistency. There is no vibrational energy, substrate or electrode. The learned potential PET-MAD, with an electrostatic term of ours, relaxed 1240 arrangements of a face on 2 cuts of the crystal, with the inside held, and then 85 whole films. It also relaxed 6 starts made from the forms that like films take at another thickness or strain, in a smaller cell or in a like compound. This film comes from such a start. With steps from PET-MAD, r²SCAN+rVV10 relaxed 6 structures, and this is the lowest that keeps the phase. The others ended +0.33, -0.68, -0.68, -0.82 and -0.90 eV from it. One that only DFT keeps may have little or no barrier against leaving its phase. No larger cell was searched, and no other phase unless this film or a like one fell into it. Every atom was free, with no symmetry. The other functionals' values are single points on that structure and on its crystal's. By our own marks, a film keeps its phase if at most a twentieth of its middle layers' bonds break, as few are new, and as vectors they lie within 0.35 Å of the crystal's on average. A bond that moves by over 1.2 Å counts as broken.", "known_errors": ["r²SCAN+rVV10's adsorption energies of water, with no vibrations, against 10 heats measured on oxides' powders: 39% off on average (our mark is 25%), and 10 are too large in size; the changes between them are 59% off (mark 50%), and 26 of 33 go the right way. This missed our marks.", "r²SCAN+rVV10's adsorption energies of water and ammonia, with no vibrations, against 6 from thermal desorption off single faces of TiO2 and MgO: 24% off on average (our mark is 25%), and 5 are too large in size; the changes between them are 40% off (mark 50%), and 6 of 6 go the right way. This met our marks.", "r²SCAN+rVV10's surface energies with water, against 7 measured on powders: 62% off on average (our mark is 25%), and 0 are too large in size; the changes between them are 92% off (mark 50%), and 13 of 17 go the right way. This missed our marks.", "The crystals' ionisation energies in HSE06, one-shot or self-consistent, against 9 from photoemission on oxides and GaN: 7% off on average (our mark is 10%), and 3 are too large in size; the changes between them are 71% off (mark 50%), and 24 of 27 go the right way. This missed our marks.", "A search with twice the effort, from another seed, found a lower form, by over 0.02 J/m², in 3 of 34 films with an ending or moved ions that keep their phase. The largest gain was 0.09 J/m², or 8% of their mean surface energy.", "The records give the forms so found, but a film with no such start may have missed as much.", "With hydrogen on the faces, the levels depend on which of several nearly tied arrangements is lowest. In 33 of our first 94 watered films with several forms, those within 0.1 eV of each other differed by over 0.5 eV in the vacuum's step, and by up to 1.9 eV, or 30% of an ionisation energy.", "In PBEsol, Quantum ESPRESSO's energies for each area differ from VASP's by 1.1% on average, in 82 of our bare films.", "On average over the 319 of our bare ZrO2 films that had both, one-shot HSE06 differs from self-consistent HSE06 by 0.2% in the energy for each area, +0.05 eV (+0.6%) in the ionisation energy and +0.12 eV (+2.4%) in the gap."], "doubts": ["Some of these results are doubtful; see the notes after them."], "thickness_at_the_crystal's_density_nm": 1.46, "r²SCAN+rVV10_phase": "Of the 81 bonds that its middle has as cut, it has broken 1, and it has made 1 new. As vectors they lie 0.23 Å from the crystal's. The coordination there is 6.5. So it keeps its phase. It is only metastable, as another film that was found lies 0.90 eV a cell (56 meV per cation) lower in r²SCAN+rVV10, at the same lattice. Of the 81 bonds that that one's middle has as cut, it has broken 10, and it has made 8 new. As vectors they lie 0.63 Å from the crystal's. The coordination there is 6.6. So it has left its phase, as it was cut. Of the compound's crystals that we calculated, each turned and strained to fit, the nearest to its middle is polar orthorhombic (Pca2₁), with the atoms a root-mean-square 0.18 Å off, and the next is tetragonal (P4₂/nmc), at 0.34 Å. That is no close fit.", "energies": {"about": "The film's energy over that of its crystal and the gases, for the area of its two faces, so it's their mean. The cell takes up 2 H2O, as free molecules at 0 K.", "excess_energy_J_per_m2": {"r²SCAN+rVV10": 1.203, "r²SCAN": 1.001, "PBEsol": 0.92, "LDA": 1.015, "one-shot HSE06": 0.898, "spread_as_percent_of_the_main_value": 25}, "the_compound's_usual_phase": "monoclinic (P2₁/c)", "the_film's_energy_over_that_phase's_crystal_and_the_gases_meV_per_cation": {"r²SCAN+rVV10": 382.7, "r²SCAN": 339.5, "PBEsol": 318.6, "LDA": 333.7, "one-shot HSE06": 322.3}, "its_own_crystal's_part_of_that_meV_per_cation": {"r²SCAN+rVV10": 34.8, "r²SCAN": 50.0, "PBEsol": 52.3, "LDA": 40.1, "one-shot HSE06": 62.4}, "coverage": "2.70 × (H2O taken up) per nm²", "energy_of_the_change_from_the_bare_film_eV": {"for": "each (H2O taken up)", "r²SCAN+rVV10": -2.177, "r²SCAN": -2.083, "PBEsol": -1.998, "LDA": -2.333, "one-shot HSE06": -2.041, "methods_agree_on_the_sign": "yes"}}, "r²SCAN+rVV10_stress": {"about": "The film's stress beyond its crystal's, as the mean of its two faces. It's positive where a face would shrink, and x is along the cell's first axis.", "excess_stress_N_per_m": {"xx": -2.88, "yy": 0.85, "xy": 0.78}}, "r²SCAN+rVV10_polarisation": {"the_crystal's_bound_charge_by_formal_charges": "0.91 e on each face of the cell (39 μC/cm²), positive on the bottom", "cations'_mean_shift_against_the_anions_along_x_y_and_the_normal_A": {"in_the_crystal": [0.0, -0.201, -0.208], "in_the_film's_middle": [-0.01, -0.142, -0.055]}, "about_that_shift": "The film's is the crystal's, plus the mean change in each middle cation's offset from the centre of the 8 anions that are its nearest in the unstrained crystal.", "that_shift_in_the_middle_along_the_crystal's_as_percent_of_it": 48}, "levels_eV": {"the_top's_vacuum_over_the_bottom's": {"r²SCAN+rVV10": 1.61, "r²SCAN": 1.61, "PBEsol": 1.45, "LDA": 1.45}, "about_the_edges": "Against the vacuum beside each face. The film's own edges are its last filled and first empty levels, wherever in the film they lie. The crystal's edges are those of the bulk, placed by the mean potential at the middle layers' cations, so they leave out surface states and confinement.", "the_film's_own_edges": {"r²SCAN+rVV10": {"top": {"ionisation_energy": 7.06, "electron_affinity": 3.98}, "bottom": {"ionisation_energy": 5.45, "electron_affinity": 2.37}, "gap": 3.08}, "one-shot HSE06": {"top": {"ionisation_energy": 7.81, "electron_affinity": 3.5}, "bottom": {"ionisation_energy": 6.2, "electron_affinity": 1.9}, "gap": 4.31}}, "the_crystal's_edges": {"r²SCAN+rVV10": {"top": {"ionisation_energy": 7.79, "electron_affinity": 3.4}, "bottom": {"ionisation_energy": 6.18, "electron_affinity": 1.79}, "gap": 4.38}, "one-shot HSE06": {"top": {"ionisation_energy": 8.53, "electron_affinity": 2.93}, "bottom": {"ionisation_energy": 6.92, "electron_affinity": 1.32}, "gap": 5.6}}, "change_in_the_crystal's_ionisation_energy_from_the_bare_film_as_the_faces'_mean": {"r²SCAN+rVV10": 0.19, "one-shot HSE06": 0.2, "methods_agree_on_the_sign": "yes"}, "a_triplet's_energy_over_this_state_in_r²SCAN+rVV10": "about 4.4. "}, "r²SCAN+rVV10_structure": {"about": "Coordinations are Hoppe's effective ones, with their weighted bond lengths. An anion's charge is Bader's, with its hydrogens'. A face's anions are those down to 1.2 Å under its outer layer of cations.", "space_group_within_0.05_A": "P1", "its_cut_leaves_two_like_faces": false, "the_crystal": {"coordination": 6.8, "bond_A": 2.148, "bader_charge_e": 2.68, "anions": ["4 O on 3 cations at 2.12 Å, -1.33 e", "4 O on 4 cations at 2.19 Å, -1.35 e"]}, "layers_of_cations_from_the_top": {"coordination": [5.5, 6.1, 6.4, 6.3, 6.5, 6.7, 6.7, 5.4], "bond_A": [2.088, 2.12, 2.14, 2.131, 2.137, 2.142, 2.14, 2.077], "bader_charge_e": [2.66, 2.67, 2.69, 2.68, 2.68, 2.68, 2.67, 2.62]}, "spacings_between_them_A": [1.7, 1.916, 1.839, 1.872, 1.803, 1.92, 1.544], "their_changes_from_the_crystal's_percent": [-7.1, 4.7, 0.5, 2.3, -1.5, 4.9, -15.6], "each_face's_anions_and_any_foreign_ones_inside": {"top": ["4 O on 3 cations at 2.11 Å, -1.31 e", "2 OH on 1 cation at 1.96 Å, -0.64 e"], "bottom": ["1 O on 2 cations at 2.05 Å, -1.28 e", "2 O on 3 cations at 2.10 Å, -1.30 e", "1 OH on 1 cation at 1.96 Å, -0.65 e", "1 OH on 3 cations at 2.31 Å, -0.72 e"]}, "cell_A": [[5.062, 0.0, 0.0], [0.0, 7.325, 0.0], [0.0, 0.0, 31.9]], "fractional_positions": {"H": "0.8879 0.2810 0.7805; 0.8709 0.9567 0.7579; 0.5983 0.3226 0.2733; 0.1323 0.1447 0.2195", "O": "0.8319 0.2118 0.7566; 0.8776 0.8354 0.7455; 0.4843 0.4954 0.7036; 0.9642 0.5162 0.6920; 0.5379 0.0114 0.6891; 0.0457 0.2050 0.6614; 0.9665 0.8156 0.6423; 0.4655 0.7257 0.6397; 0.5177 0.2799 0.6344; 0.9846 0.4839 0.5987; 0.5466 0.9911 0.5856; 0.0592 0.0842 0.5799; 0.5179 0.5244 0.5732; 0.0579 0.7500 0.5438; 0.4905 0.2430 0.5270; 0.9708 0.3433 0.5201; 0.5326 0.7853 0.5190; 0.9602 0.0057 0.4851; 0.5332 0.5049 0.4695; 0.0540 0.6140 0.4624; 0.4757 0.0366 0.4622; 0.0623 0.2685 0.4280; 0.4674 0.7681 0.4108; 0.5529 0.2840 0.4061; 0.9432 0.8803 0.4033; 0.9869 0.5312 0.3655; 0.4854 0.5297 0.3536; 0.5433 0.0277 0.3504; 0.0781 0.1425 0.3463; 0.9981 0.8030 0.3099; 0.4785 0.7702 0.2946; 0.4514 0.2892 0.2920; 0.9115 0.4007 0.2900; 0.1626 0.0438 0.2379", "Zr": "0.7296 0.2699 0.6984; 0.7166 0.7368 0.6953; 0.2413 0.4866 0.6487; 0.2878 0.0062 0.6384; 0.7578 0.7427 0.5873; 0.7473 0.2681 0.5796; 0.2685 0.0010 0.5283; 0.2724 0.5279 0.5234; 0.7458 0.2519 0.4706; 0.7400 0.7871 0.4638; 0.2818 0.5038 0.4153; 0.2700 0.0428 0.4060; 0.7172 0.7688 0.3547; 0.7436 0.2917 0.3462; 0.2032 0.5569 0.3078; 0.2677 0.0067 0.2963"}}, "notes_on_the_results": {"doubts": ["By formal charges, the crystal's polarisation and any moved ions leave over 11 μC/cm² on each face. So its energy and stress include those of the field and the changed polarisation throughout it, and aren't its faces' own.", "Any faces with which it leaves its phase are passed over, so its faces needn't be those that it has at other thicknesses.", "The bare film that its change counts from is only metastable, 0.24 J/m² over one that has left the phase, in r²SCAN+rVV10.", "No barrier towards the lower film was calculated, so this one may only rest on a shoulder on the way there."]}, "run_times": ["a crystal's r²SCAN+rVV10 relaxation in VASP, with steps from PET-MAD, 10 runs (12 to 24 atoms): 274 to 1,537 s each on 16 vCPUs (AMD EPYC, Intel Xeon).", "a search of the faces with the learned potential PET-MAD, 6 runs (48 to 54 atoms): 233 to 1,176 s each on 16 vCPUs (AMD EPYC, Intel Xeon).", "a film's r²SCAN+rVV10 relaxation in VASP, with steps from PET-MAD, 17 runs (48 to 54 atoms): 327 to 2,287 s each on 16 vCPUs (AMD EPYC, Intel Xeon).", "relaxations with the learned potential PET-MAD, 8 runs (48 to 54 atoms): 41 to 134 s each on 8 vCPUs (AMD EPYC, Intel Xeon).", "a film's single points in VASP, in r²SCAN+rVV10, r²SCAN, PBEsol and the LDA, with Bader's charges by critic2, 2 runs (48 to 54 atoms): 677 to 730 s each on 16 vCPUs (AMD EPYC, Intel Xeon).", "a film's r²SCAN+rVV10 single point in VASP, as a triplet (54 atoms): 1,687 s on 16 vCPUs (AMD EPYC).", "a film's one-shot HSE06 single point in VASP, after one in r²SCAN+rVV10, 2 runs (48 to 54 atoms): 880 to 885 s each on 16 vCPUs (AMD EPYC, Intel Xeon).", "a crystal's single points in VASP, in r²SCAN+rVV10, r²SCAN, PBEsol and the LDA, with Bader's charges by critic2 (12 atoms): 180 s on 8 vCPUs (AMD EPYC).", "a crystal's one-shot HSE06 single point in VASP, after one in r²SCAN+rVV10, 3 runs (12 atoms): 143 to 197 s each on 8 vCPUs (AMD EPYC, Intel Xeon).", "a crystal's single points in VASP, in r²SCAN+rVV10, r²SCAN, PBEsol and the LDA, with Bader's charges by critic2, 2 runs (12 atoms): 179 to 240 s each on 16 vCPUs (AMD EPYC).", "a film's HSE06 single point in VASP, after one in r²SCAN+rVV10 (48 atoms): 4,817 s on 32 vCPUs (Intel Xeon).", "a crystal's HSE06 single point in VASP, after one in r²SCAN+rVV10 (12 atoms): 1,358 s on 32 vCPUs (AMD EPYC).", "a crystal's r²SCAN+rVV10 relaxation in VASP, with steps from PET-MAD, 2 runs (12 atoms): 330 to 446 s each on 8 vCPUs (Intel Xeon).", "a molecule's r²SCAN+rVV10 relaxation in VASP, and its single points in the other functionals (3 atoms): 457 s on 16 vCPUs (AMD EPYC)."]}